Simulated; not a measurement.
{"series": "The slip by [0 0 1] on (1 0 0) in bcc crystals", "what_changes": "the crystal", "about": "These values are gathered from the members' own records, and the series may have further members that aren't given here. A pair of members is compared in the methods that have both. The methods disagree on it if two put it in opposite orders, each by more than any stated margin, and it's otherwise too close to tell if one is within that margin. Signs are counted likewise. A percentage is null where the mean size is within the margin. Agreement between methods doesn't show that they're right.", "quantities": [{"quantity": "the highest energy on the straight path, in mJ/m²", "methods_and_checks": [{"for": ["V", "Nb", "Mo", "Ta", "W"], "about": "r²SCAN relaxed a member in the DFT code, with plane waves and PAW, and any other functional is a single point on that structure, scaled to its own volume but for HSE06 and TASK. The energy of slip hasn't been checked against measurements."}, {"for": ["Fe"], "about": "The energy of slip hasn't been checked against measurements."}], "members": [{"member": "V", "r2SCAN": 2177.0, "PBEsol": 2182.0, "RPBE": 2018.0, "LDA": 2166.0}, {"member": "Fe"}, {"member": "Nb", "r2SCAN": 2041.0, "PBEsol": 2106.0, "RPBE": 1919.0, "LDA": 2122.0}, {"member": "Mo", "r2SCAN": 2989.0, "PBEsol": 2961.0, "RPBE": 2696.0, "LDA": 2956.0}, {"member": "Ta", "r2SCAN": 2544.0, "PBEsol": 2502.0, "RPBE": 2323.0, "LDA": 2500.0}, {"member": "W", "r2SCAN": 4007.0, "PBEsol": 3848.0, "RPBE": 3578.0, "LDA": 3816.0}]}]}